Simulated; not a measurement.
{"material": "amorphous Hf₀.₈Ga₀.₂O₁.₉ on InAlAs₂", "family": "amorphous insulators on silicon, germanium and other cubic channels", "design": {"channel": "InAlAs2", "host": "Hf", "guest": "Ga", "share": 0.2, "nitrogen": 0}, "what": "one periodic stack of amorphous Hf₀.₈Ga₀.₂O₁.₉ and InAlAs₂(001), with two interfaces", "formula": "Al24Ga10Hf40In24As40O107", "method": "A stack is periodic, with two abrupt interfaces on InAlAs₂(001), and has no native oxide, interlayer, hydrogen or fixed charge. Both of the channel's faces end in Al and In. The insulator has just enough extra anions to take the electrons of the faces' cut bonds. The channel is an unstrained, ordered cell of eight atoms, and not a random alloy. The insulator was melted and quenched between the faces by the learned potential PET-MAD, with every mass set to 25 u, under restraints that keep the channel whole, its back bonds free of anions, the anions apart and the film unpolarised. Then r²SCAN relaxed it for up to about eight steps at one k-point, with the channel's inner planes held, and lined up the two sides by the potentials at their atoms. The insulator's edges are medians over 6 cells of the glass alone, which PET-MAD quenched and r²SCAN relaxed. They are from PBE0 with 1/ε∞ of exact exchange, in one snapshot of PET-MAD's zero-point and 300 K vibrations. The channel's edges are HSE06's at r²SCAN's lattice, with the valence edge raised as spin–orbit coupling raises r²SCAN's. The code is our DFT code, but for the channel's lattice and spin–orbit shift and the glass's ε∞, which are VASP's.", "check_against_measurements": {"summary": "This method failed its check, against internal photoemission from one group on 12 channels and photoemission from seven groups on silicon. Between channels, a change in the insulator's conduction edge over the channel's valence edge was 0.68 eV off (root mean square), where 0.5 was allowed and predicting no change gives 0.70. A change of insulator was 0.69 eV off for electrons, against 0.64, and 0.87 for holes, against 0.92. Without silica, both were about twice as far off as predicting no change. Against internal photoemission, the conduction edges of insulators other than silica lay 0.5 eV too low on silicon, on average, and 0.5 eV too high on germanium. Barriers for holes were 0.7 eV too high on average, and Al₂O₃'s and HfO₂'s on silicon 0.9 to 2.3 eV too high. Nine of the alloy channels weren't compared, SiGe among them. The channel's gap, which the barrier for electrons subtracts, is unchecked, as are the density, the permittivity and the bonds.", "properties": {}}, "caveats": ["The potential feels no long-range field, and it sets where the ions near the interface end up, and so the interface's dipole. Melting eight pairs again in r²SCAN moved their mean barriers by up to 0.7 eV, and the standard errors leave that out.", "A stack has a gap if r²SCAN gives it over 0.3 eV at its one k-point. The others are averaged in, and the mean is unsound if they are the majority.", "By our own rule, a cell is partly crystallised if its cations' strongest Bragg peak is over half a perfect crystal's. Glassy ones have 0.15 to 0.4 of it, and some lie between.", "The hybrid's gaps of these glasses can miss those of real films by about 2 eV either way. Silica's is 9.9 eV against a measured 8.9 (Afanas'ev and Stesmans, 2000)."], "this_stack": {"electron_barrier_ev": 1.96, "hole_barrier_ev": 2.395, "r2scan_gap_at_one_k_point_ev": 1.438}, "mean_of_all_stacks": {"electron_barrier_ev": 1.447, "hole_barrier_ev": 2.91, "percent_with_a_gap": 100.0}, "partly_crystallised": false, "strongest_bragg_peak_of_the_cations": 0.215, "mean_atom_of_the_channel_faces": {"bonds_to_insulator_anions": 2.188, "bonds_to_insulator_cations": 0.188, "bonds_along_the_face": 0.0, "share_with_under_four_bonds": 0.0}, "largest_force_left_ev_angstrom": 0.072, "quench_ps": 13.8, "structure_from_learned_potential": {"lattice_angstrom": [[11.771, 0.0, 0.0], [0.0, 11.771, 0.0], [0.0, 0.0, 31.592]], "sites_fractional": [["Al", 0.9756, 0.9787, 0.4726], ["In", 0.2825, 0.2954, 0.4499], ["Al", 0.0021, 0.5233, 0.4629], ["In", 0.231, 0.7158, 0.4581], ["Al", 0.4857, 0.0153, 0.4699], ["In", 0.8138, 0.2756, 0.4718], ["Al", 0.4904, 0.4835, 0.4699], ["In", 0.676, 0.734, 0.4697], ["As", 0.1065, 0.3859, 0.4155], ["As", 0.3923, 0.1321, 0.4147], ["As", 0.1029, 0.8686, 0.4224], ["As", 0.3935, 0.6154, 0.4177], ["As", 0.6267, 0.3651, 0.4263], ["As", 0.8932, 0.1185, 0.4208], ["As", 0.5914, 0.881, 0.4176], ["As", 0.8684, 0.642, 0.4218], ["Al", 0.0016, 0.2486, 0.3718], ["In", 0.2461, 0.9985, 0.3746], ["Al", 0.9917, 0.7467, 0.373], ["In", 0.2509, 0.5018, 0.3699], ["Al", 0.5121, 0.2535, 0.3725], ["In", 0.7456, 0.9974, 0.3743], ["Al", 0.4963, 0.7475, 0.3707], ["In", 0.7503, 0.5003, 0.3753], ["As", 0.1142, 0.125, 0.326], ["As", 0.3858, 0.375, 0.326], ["As", 0.1142, 0.625, 0.326], ["As", 0.3858, 0.875, 0.326], ["As", 0.6142, 0.125, 0.326], ["As", 0.8858, 0.375, 0.326], ["As", 0.6142, 0.625, 0.326], ["As", 0.8858, 0.875, 0.326], ["Al", 0.0, 0.0, 0.2794], ["In", 0.25, 0.25, 0.2794], ["Al", 0.0, 0.5, 0.2794], ["In", 0.25, 0.75, 0.2794], ["Al", 0.5, 0.0, 0.2794], ["In", 0.75, 0.25, 0.2794], ["Al", 0.5, 0.5, 0.2794], ["In", 0.75, 0.75, 0.2794], ["As", 0.1142, 0.375, 0.2329], ["As", 0.3858, 0.125, 0.2329], ["As", 0.1142, 0.875, 0.2329], ["As", 0.3858, 0.625, 0.2329], ["As", 0.6142, 0.375, 0.2329], ["As", 0.8858, 0.125, 0.2329], ["As", 0.6142, 0.875, 0.2329], ["As", 0.8858, 0.625, 0.2329], ["Al", 0.0, 0.25, 0.1863], ["In", 0.25, 0.0, 0.1863], ["Al", 0.0, 0.75, 0.1863], ["In", 0.25, 0.5, 0.1863], ["Al", 0.5, 0.25, 0.1863], ["In", 0.75, 0.0, 0.1863], ["Al", 0.5, 0.75, 0.1863], ["In", 0.75, 0.5, 0.1863], ["As", 0.1142, 0.125, 0.1397], ["As", 0.3858, 0.375, 0.1397], ["As", 0.1142, 0.625, 0.1397], ["As", 0.3858, 0.875, 0.1397], ["As", 0.6142, 0.125, 0.1397], ["As", 0.8858, 0.375, 0.1397], ["As", 0.6142, 0.625, 0.1397], ["As", 0.8858, 0.875, 0.1397], ["Al", 0.0054, 0.994, 0.096], ["In", 0.2506, 0.2525, 0.0915], ["Al", 0.0004, 0.498, 0.0937], ["In", 0.258, 0.7474, 0.0891], ["Al", 0.4991, 0.0036, 0.0909], ["In", 0.7532, 0.2474, 0.0913], ["Al", 0.4995, 0.5016, 0.0923], ["In", 0.7466, 0.7539, 0.093], ["As", 0.1131, 0.3796, 0.0459], ["As", 0.392, 0.1366, 0.0412], ["As", 0.1087, 0.8766, 0.0454], ["As", 0.4071, 0.6309, 0.0426], ["As", 0.621, 0.3841, 0.043], ["As", 0.9025, 0.1175, 0.0497], ["As", 0.6134, 0.8764, 0.0441], ["As", 0.8871, 0.6271, 0.0483], ["Al", 0.0128, 0.2387, 1.0], ["In", 0.2264, 0.0253, 0.0038], ["Al", 0.0102, 0.7322, 0.999], ["In", 0.2436, 0.5248, 0.0053], ["Al", 0.4753, 0.3009, 0.9959], ["In", 0.7702, 0.9889, 0.0056], ["Al", 0.5247, 0.7604, 0.9843], ["In", 0.7368, 0.5391, 0.9987], ["O", 0.0313, 0.2028, 0.8078], ["O", 0.2322, 0.2835, 0.8095], ["O", 0.4337, 0.7488, 0.5999], ["O", 0.8818, 0.667, 0.6074], ["Ga", 0.1345, 0.0881, 0.803], ["Hf", 0.2996, 0.7753, 0.7446], ["O", 0.1573, 0.7059, 0.8735], ["O", 0.07, 0.5353, 0.6707], ["Ga", 0.6827, 0.0229, 0.9182], ["O", 0.9433, 0.9266, 0.602], ["O", 0.0394, 0.5263, 0.5697], ["O", 0.7566, 0.4603, 0.9389], ["O", 0.3434, 0.8413, 0.8783], ["O", 0.8863, 0.7738, 0.7985], ["O", 0.947, 0.9575, 0.7276], ["Hf", 0.4682, 0.3591, 0.6348], ["O", 0.6854, 0.6642, 0.7536], ["O", 0.144, 0.3021, 0.8919], ["Hf", 0.6533, 0.5441, 0.7023], ["O", 0.3185, 0.1413, 0.6794], ["O", 0.7636, 0.9014, 0.9418], ["O", 0.2491, 0.4961, 0.5736], ["Hf", 0.9598, 0.3761, 0.5549], ["Hf", 0.7088, 0.7579, 0.915], ["O", 0.2975, 0.7247, 0.5202], ["Hf", 0.1587, 0.1275, 0.9089], ["O", 0.8954, 0.2207, 0.5331], ["Hf", 0.2267, 0.0672, 0.5342], ["O", 0.2826, 0.3312, 0.6258], ["O", 0.8264, 0.0386, 0.672], ["Hf", 0.9343, 0.0657, 0.5593], ["O", 0.5311, 0.1959, 0.6456], ["O", 0.708, 0.8228, 0.8527], ["O", 0.1165, 0.1599, 0.9727], ["O", 0.9972, 0.1139, 0.8887], ["O", 0.3245, 0.9063, 0.7941], ["O", 0.6135, 0.6954, 0.6707], ["O", 0.6494, 0.1218, 0.712], ["O", 0.0574, 0.7814, 0.5551], ["O", 0.7045, 0.4146, 0.7384], ["O", 0.9529, 0.3814, 0.6198], ["O", 0.6272, 0.6339, 0.59], ["Hf", 0.7602, 0.6723, 0.817], ["O", 0.3293, 0.2048, 0.9154], ["Hf", 0.1242, 0.8787, 0.6104], ["O", 0.0963, 0.0762, 0.5849], ["O", 0.6028, 0.0668, 0.4967], ["O", 0.9972, 0.6732, 0.7313], ["O", 0.728, 0.8411, 0.5805], ["O", 0.3618, 0.4263, 0.8686], ["O", 0.9895, 0.4044, 0.7549], ["O", 0.5497, 0.8101, 0.9276], ["Hf", 0.3891, 0.3296, 0.8168], ["O", 0.8725, 0.9472, 0.5148], ["O", 0.1785, 0.8843, 0.7296], ["Ga", 0.5934, 0.1731, 0.8108], ["O", 0.3636, 0.3838, 0.9774], ["O", 0.5721, 0.0161, 0.8127], ["O", 0.998, 0.4998, 0.8888], ["Ga", 0.4702, 0.9442, 0.7782], ["O", 0.0656, 0.0457, 0.5081], ["O", 0.5565, 0.2724, 0.9496], ["O", 0.2468, 0.2222, 0.507], ["O", 0.8973, 0.2958, 0.9748], ["O", 0.7247, 0.1172, 0.9618], ["O", 0.3499, 0.7735, 0.6856], ["Hf", 0.13, 0.4275, 0.6226], ["Hf", 0.6625, 0.8158, 0.7145], ["O", 0.4358, 0.3344, 0.6998], ["O", 0.3773, 0.4068, 0.492], ["Hf", 0.9365, 0.6572, 0.6679], ["O", 0.4987, 0.7965, 0.7567], ["O", 0.4125, 0.0144, 0.7302], ["O", 0.7378, 0.0623, 0.8672], ["Hf", 0.6819, 0.0978, 0.6444], ["Hf", 0.7871, 0.4004, 0.6334], ["O", 0.5133, 0.2419, 0.8545], ["O", 0.0311, 0.8049, 0.6585], ["O", 0.131, 0.6575, 0.9841], ["Hf", 0.0943, 0.5363, 0.7387], ["O", 0.4646, 0.3581, 0.573], ["Hf", 0.0898, 0.3556, 0.8352], ["Hf", 0.8117, 0.0725, 0.7377], ["Hf", 0.8371, 0.4619, 0.8794], ["O", 0.3931, 0.8352, 0.9815], ["O", 0.7621, 0.2439, 0.6422], ["O", 0.5271, 0.9477, 0.5827], ["O", 0.2052, 0.7145, 0.6103], ["O", 0.7127, 0.9266, 0.7584], ["O", 0.4955, 0.5677, 0.7242], ["O", 0.7968, 0.6867, 0.5201], ["Ga", 0.2125, 0.6289, 0.8259], ["O", 0.5951, 0.5667, 0.4958], ["O", 0.1336, 0.5079, 0.8068], ["O", 0.599, 0.62, 0.8324], ["Hf", 0.3513, 0.472, 0.7175], ["Hf", 0.3059, 0.3362, 0.5542], ["O", 0.2153, 0.0504, 0.8531], ["O", 0.1945, 0.3905, 0.7246], ["O", 0.1117, 0.6001, 0.4883], ["Hf", 0.1637, 0.6373, 0.5527], ["Hf", 0.6551, 0.9705, 0.5444], ["O", 0.6245, 0.9181, 0.6631], ["O", 0.1635, 0.12, 0.7455], ["Hf", 0.4029, 0.8446, 0.5467], ["O", 0.3071, 0.1617, 0.5781], ["O", 0.8171, 0.5306, 0.676], ["Hf", 0.4997, 0.6269, 0.7856], ["O", 0.8203, 0.7865, 0.6873], ["Hf", 0.0132, 0.8334, 0.7649], ["O", 0.3662, 0.9815, 0.5024], ["Hf", 0.2881, 0.3752, 0.9193], ["Hf", 0.4778, 0.1676, 0.7098], ["Hf", 0.5954, 0.7901, 0.6177], ["O", 0.1558, 0.7496, 0.7923], ["O", 0.5604, 0.8303, 0.5144], ["O", 0.3512, 0.6785, 0.8075], ["O", 0.8987, 0.2216, 0.7341], ["O", 0.2603, 0.9223, 0.5706], ["Hf", 0.2173, 0.8715, 0.8396], ["O", 0.8053, 0.5035, 0.8146], ["Hf", 0.0778, 0.6257, 0.9211], ["Ga", 0.3384, 0.6792, 0.641], ["O", 0.916, 0.3408, 0.8376], ["Ga", 0.4829, 0.1892, 0.9079], ["O", 0.3622, 0.5259, 0.6551], ["O", 0.8532, 0.0433, 0.8018], ["O", 0.2474, 0.9955, 0.9383], ["O", 0.616, 0.442, 0.6495], ["Ga", 0.7279, 0.9523, 0.8202], ["O", 0.9197, 0.4257, 0.4928], ["O", 0.736, 0.2289, 0.8001], ["O", 0.9531, 0.7234, 0.9474], ["Hf", 0.8244, 0.361, 0.7742], ["O", 0.7563, 0.0706, 0.5821], ["O", 0.7827, 0.2821, 0.8911], ["O", 0.0938, 0.2583, 0.6648], ["O", 0.4077, 0.4654, 0.7822], ["Ga", 0.2474, 0.0162, 0.709], ["O", 0.0735, 0.944, 0.8093], ["O", 0.5239, 0.0398, 0.9158], ["Hf", 0.702, 0.5644, 0.546], ["Hf", 0.0723, 0.2598, 0.727], ["O", 0.2481, 0.6097, 0.7334], ["O", 0.6504, 0.6737, 0.9708], ["Hf", 0.7456, 0.2872, 0.9507], ["O", 0.116, 0.3137, 0.5713], ["O", 0.1979, 0.5079, 0.9367], ["Hf", 0.8859, 0.7827, 0.5649], ["Hf", 0.2081, 0.1618, 0.631], ["O", 0.7827, 0.4271, 0.5689], ["O", 0.1774, 0.9967, 0.6539], ["Hf", 0.8774, 0.1647, 0.8492], ["Ga", 0.9145, 0.9103, 0.6706], ["O", 0.4808, 0.2227, 0.7733], ["Hf", 0.4021, 0.9137, 0.9271], ["O", 0.7928, 0.6323, 0.8815]]}, "structure_after_r2scan": {"lattice_angstrom": [[11.771, 0.0, 0.0], [0.0, 11.771, 0.0], [0.0, 0.0, 31.592]], "sites_fractional": [["Al", 0.9741, 0.9758, 0.4733], ["In", 0.2798, 0.293, 0.4516], ["Al", 1.0, 0.521, 0.464], ["In", 0.2285, 0.7135, 0.4596], ["Al", 0.4836, 0.0146, 0.4707], ["In", 0.8114, 0.2732, 0.4733], ["Al", 0.4865, 0.4817, 0.4702], ["In", 0.6715, 0.7306, 0.4717], ["As", 0.1049, 0.3835, 0.4168], ["As", 0.3908, 0.1319, 0.4155], ["As", 0.1018, 0.8659, 0.423], ["As", 0.3908, 0.6159, 0.4183], ["As", 0.6255, 0.3624, 0.4272], ["As", 0.8925, 0.1184, 0.4219], ["As", 0.5911, 0.8792, 0.4187], ["As", 0.8668, 0.6424, 0.4231], ["Al", 0.0006, 0.2475, 0.3722], ["In", 0.2451, 0.9973, 0.3751], ["Al", 0.9905, 0.7448, 0.3731], ["In", 0.2489, 0.4999, 0.3705], ["Al", 0.5108, 0.2526, 0.3727], ["In", 0.7452, 0.9973, 0.375], ["Al", 0.4958, 0.7471, 0.3711], ["In", 0.7496, 0.4995, 0.3761], ["As", 0.1142, 0.125, 0.326], ["As", 0.3858, 0.375, 0.326], ["As", 0.1142, 0.625, 0.326], ["As", 0.3858, 0.875, 0.326], ["As", 0.6142, 0.125, 0.326], ["As", 0.8858, 0.375, 0.326], ["As", 0.6142, 0.625, 0.326], ["As", 0.8858, 0.875, 0.326], ["Al", 0.0, 0.0, 0.2794], ["In", 0.25, 0.25, 0.2794], ["Al", 0.0, 0.5, 0.2794], ["In", 0.25, 0.75, 0.2794], ["Al", 0.5, 0.0, 0.2794], ["In", 0.75, 0.25, 0.2794], ["Al", 0.5, 0.5, 0.2794], ["In", 0.75, 0.75, 0.2794], ["As", 0.1142, 0.375, 0.2329], ["As", 0.3858, 0.125, 0.2329], ["As", 0.1142, 0.875, 0.2329], ["As", 0.3858, 0.625, 0.2329], ["As", 0.6142, 0.375, 0.2329], ["As", 0.8858, 0.125, 0.2329], ["As", 0.6142, 0.875, 0.2329], ["As", 0.8858, 0.625, 0.2329], ["Al", 0.0, 0.25, 0.1863], ["In", 0.25, 0.0, 0.1863], ["Al", 0.0, 0.75, 0.1863], ["In", 0.25, 0.5, 0.1863], ["Al", 0.5, 0.25, 0.1863], ["In", 0.75, 0.0, 0.1863], ["Al", 0.5, 0.75, 0.1863], ["In", 0.75, 0.5, 0.1863], ["As", 0.1142, 0.125, 0.1397], ["As", 0.3858, 0.375, 0.1397], ["As", 0.1142, 0.625, 0.1397], ["As", 0.3858, 0.875, 0.1397], ["As", 0.6142, 0.125, 0.1397], ["As", 0.8858, 0.375, 0.1397], ["As", 0.6142, 0.625, 0.1397], ["As", 0.8858, 0.875, 0.1397], ["Al", 0.0052, 0.9934, 0.096], ["In", 0.2493, 0.2542, 0.0914], ["Al", 0.0004, 0.4978, 0.0931], ["In", 0.2557, 0.7466, 0.09], ["Al", 0.4997, 0.0031, 0.0905], ["In", 0.7495, 0.2508, 0.092], ["Al", 0.4928, 0.5057, 0.0927], ["In", 0.7467, 0.7531, 0.0932], ["As", 0.1136, 0.3822, 0.0445], ["As", 0.3913, 0.1357, 0.0413], ["As", 0.1035, 0.873, 0.0444], ["As", 0.4052, 0.6384, 0.0436], ["As", 0.6153, 0.3862, 0.0444], ["As", 0.9038, 0.1254, 0.0528], ["As", 0.6232, 0.8827, 0.0443], ["As", 0.8824, 0.6237, 0.0477], ["Al", 0.0106, 0.2386, 0.0009], ["In", 0.2203, 0.0293, 0.006], ["Al", 0.9984, 0.7304, 0.9975], ["In", 0.2448, 0.5311, 0.005], ["Al", 0.4717, 0.3024, 0.997], ["In", 0.7863, 0.9943, 0.0056], ["Al", 0.5623, 0.7809, 0.9793], ["In", 0.7334, 0.5325, 0.9973], ["O", 0.0332, 0.1953, 0.8098], ["O", 0.233, 0.2776, 0.8118], ["O", 0.435, 0.7415, 0.6007], ["O", 0.8851, 0.6647, 0.6091], ["Ga", 0.1381, 0.0826, 0.8046], ["Hf", 0.3037, 0.7691, 0.7454], ["O", 0.1594, 0.7021, 0.8746], ["O", 0.07, 0.5277, 0.6721], ["Ga", 0.676, 0.0013, 0.9213], ["O", 0.9429, 0.9213, 0.6029], ["O", 0.0386, 0.5208, 0.5707], ["O", 0.7542, 0.4516, 0.9387], ["O", 0.3541, 0.8416, 0.8786], ["O", 0.8949, 0.7612, 0.799], ["O", 0.9489, 0.9518, 0.7295], ["Hf", 0.4675, 0.3528, 0.6366], ["O", 0.6887, 0.6577, 0.7548], ["O", 0.1445, 0.2982, 0.8938], ["Hf", 0.6557, 0.5382, 0.7036], ["O", 0.3191, 0.1339, 0.6803], ["O", 0.8094, 0.9102, 0.9463], ["O", 0.2489, 0.4906, 0.5751], ["Hf", 0.959, 0.3715, 0.5559], ["Hf", 0.7657, 0.7617, 0.9192], ["O", 0.2968, 0.7196, 0.5217], ["Hf", 0.1604, 0.1246, 0.9103], ["O", 0.895, 0.2153, 0.5342], ["Hf", 0.2267, 0.062, 0.5353], ["O", 0.2816, 0.325, 0.6271], ["O", 0.8272, 0.0323, 0.6742], ["Hf", 0.9345, 0.0603, 0.5602], ["O", 0.5323, 0.1899, 0.6475], ["O", 0.7343, 0.8163, 0.8567], ["O", 0.1143, 0.1571, 0.9743], ["O", 0.9998, 0.1086, 0.891], ["O", 0.3277, 0.9014, 0.7951], ["O", 0.6156, 0.6896, 0.672], ["O", 0.6505, 0.1146, 0.7141], ["O", 0.0576, 0.7758, 0.5565], ["O", 0.7078, 0.4088, 0.7399], ["O", 0.9521, 0.375, 0.6207], ["O", 0.6323, 0.6283, 0.5908], ["Hf", 0.7656, 0.6649, 0.8187], ["O", 0.3289, 0.2046, 0.9185], ["Hf", 0.1237, 0.8728, 0.6112], ["O", 0.0964, 0.0713, 0.586], ["O", 0.5997, 0.0629, 0.4987], ["O", 0.0026, 0.6677, 0.7321], ["O", 0.7282, 0.837, 0.5819], ["O", 0.3656, 0.4195, 0.8702], ["O", 0.9918, 0.3973, 0.7576], ["O", 0.6025, 0.8559, 0.9306], ["Hf", 0.3903, 0.3242, 0.8178], ["O", 0.871, 0.9431, 0.5156], ["O", 0.1827, 0.8777, 0.7304], ["Ga", 0.5931, 0.1657, 0.8125], ["O", 0.3598, 0.3859, 0.9791], ["O", 0.5743, 0.0087, 0.815], ["O", 0.0013, 0.4873, 0.8894], ["Ga", 0.4735, 0.9386, 0.7794], ["O", 0.0651, 0.0387, 0.5094], ["O", 0.5542, 0.278, 0.9509], ["O", 0.2476, 0.2166, 0.5083], ["O", 0.8915, 0.2886, 0.9761], ["O", 0.7106, 0.1097, 0.963], ["O", 0.3543, 0.7631, 0.6867], ["Hf", 0.1283, 0.4199, 0.6239], ["Hf", 0.6643, 0.8096, 0.7159], ["O", 0.4337, 0.3266, 0.7016], ["O", 0.3747, 0.4045, 0.4931], ["Hf", 0.9385, 0.652, 0.6694], ["O", 0.5004, 0.7902, 0.7582], ["O", 0.4156, 0.0068, 0.7312], ["O", 0.7399, 0.0507, 0.8714], ["Hf", 0.6837, 0.0922, 0.6459], ["Hf", 0.7861, 0.395, 0.6341], ["O", 0.5158, 0.2416, 0.8553], ["O", 0.0329, 0.8004, 0.66], ["O", 0.1181, 0.6563, 0.9821], ["Hf", 0.0959, 0.5288, 0.7398], ["O", 0.4645, 0.3513, 0.5748], ["Hf", 0.0889, 0.35, 0.8366], ["Hf", 0.8124, 0.0655, 0.7399], ["Hf", 0.8378, 0.4519, 0.8798], ["O", 0.4187, 0.809, 0.9728], ["O", 0.7624, 0.2392, 0.6454], ["O", 0.5264, 0.9418, 0.5842], ["O", 0.2054, 0.708, 0.6118], ["O", 0.7139, 0.9185, 0.7609], ["O", 0.4985, 0.5607, 0.7258], ["O", 0.7957, 0.6803, 0.5215], ["Ga", 0.2154, 0.6236, 0.8263], ["O", 0.5904, 0.5642, 0.4966], ["O", 0.1344, 0.5025, 0.8088], ["O", 0.6028, 0.6245, 0.8341], ["Hf", 0.3536, 0.467, 0.7191], ["Hf", 0.306, 0.3313, 0.5555], ["O", 0.2179, 0.0448, 0.8556], ["O", 0.1964, 0.3841, 0.7265], ["O", 0.1103, 0.5968, 0.4895], ["Hf", 0.163, 0.6312, 0.5539], ["Hf", 0.6538, 0.9664, 0.546], ["O", 0.6266, 0.9116, 0.6645], ["O", 0.1659, 0.1139, 0.7469], ["Hf", 0.4026, 0.8393, 0.548], ["O", 0.3067, 0.1561, 0.5795], ["O", 0.8184, 0.5254, 0.6764], ["Hf", 0.5037, 0.6226, 0.7872], ["O", 0.8226, 0.7806, 0.6896], ["Hf", 0.0178, 0.8275, 0.766], ["O", 0.3658, 0.9764, 0.5034], ["Hf", 0.2876, 0.3741, 0.9203], ["Hf", 0.4791, 0.1608, 0.711], ["Hf", 0.5965, 0.7838, 0.6189], ["O", 0.1602, 0.745, 0.7937], ["O", 0.5612, 0.8239, 0.5164], ["O", 0.3548, 0.6733, 0.8094], ["O", 0.9009, 0.2138, 0.7365], ["O", 0.2614, 0.9178, 0.5722], ["Hf", 0.2229, 0.8662, 0.8409], ["O", 0.8007, 0.4929, 0.8165], ["Hf", 0.0752, 0.6186, 0.9196], ["Ga", 0.3397, 0.6713, 0.6414], ["O", 0.916, 0.3314, 0.8391], ["Ga", 0.4829, 0.1936, 0.9089], ["O", 0.3651, 0.5187, 0.6568], ["O", 0.8556, 0.035, 0.804], ["O", 0.2514, 0.9912, 0.9413], ["O", 0.6157, 0.4352, 0.6513], ["Ga", 0.7313, 0.9459, 0.8233], ["O", 0.9177, 0.4232, 0.4939], ["O", 0.7361, 0.2198, 0.8013], ["O", 0.9357, 0.7163, 0.9456], ["Hf", 0.8254, 0.3514, 0.7756], ["O", 0.7554, 0.0655, 0.584], ["O", 0.7818, 0.272, 0.8916], ["O", 0.0946, 0.2526, 0.6666], ["O", 0.4105, 0.46, 0.7839], ["Ga", 0.2487, 0.0101, 0.7098], ["O", 0.0786, 0.9379, 0.8107], ["O", 0.5171, 0.0462, 0.9154], ["Hf", 0.7002, 0.557, 0.5458], ["Hf", 0.0742, 0.2534, 0.7288], ["O", 0.2496, 0.6033, 0.7359], ["O", 0.6708, 0.6794, 0.9668], ["Hf", 0.7413, 0.2767, 0.9505], ["O", 0.1152, 0.3083, 0.5723], ["O", 0.1995, 0.5112, 0.936], ["Hf", 0.885, 0.7777, 0.5658], ["Hf", 0.2076, 0.1553, 0.6321], ["O", 0.781, 0.4208, 0.57], ["O", 0.175, 0.9909, 0.6552], ["Hf", 0.8778, 0.1544, 0.8517], ["Ga", 0.9165, 0.9049, 0.6724], ["O", 0.4801, 0.2142, 0.7749], ["Hf", 0.4045, 0.9176, 0.9273], ["O", 0.8112, 0.6244, 0.8817]]}, "definitions": "The barrier for holes is the channel's valence edge less the insulator's, and that for electrons is the insulator's conduction edge less the channel's. By our own rule, the glass's valence edge passes over one filled level for every 20 anions, which in oxides usually puts it 0.2 to 0.7 eV under the highest, and with nitrogen can put it further. Its conduction edge passes over up to as many empty levels that are spread over fewer than ten atoms.", "run_times": ["r²SCAN and HSE06 on the channel's crystal in our DFT code (8 atoms): 322 s on 16 vCPUs (Intel Xeon).", "melt, quench and vibrations of the glass with PET-MAD, 6 runs (116 atoms): 2,748 to 3,529 s each on 4 vCPUs (AMD EPYC).", "r²SCAN relaxation of the glass in our DFT code, 6 runs (116 atoms): 183 to 1,103 s each on 16 vCPUs (AMD EPYC).", "levels of the glass in our DFT code, once with HSE06 and twice with dielectric-dependent PBE0, 6 runs (116 atoms): 951 to 1,694 s each on 16 vCPUs (AMD EPYC).", "melt and quench of the insulator on the channel with PET-MAD, 10 runs (245 atoms): 1,240 to 1,692 s each on 16 vCPUs (AMD EPYC).", "r²SCAN relaxation of the stack in our DFT code, 10 runs (245 atoms): 242 to 1,433 s each on 16 vCPUs (AMD EPYC, Intel Xeon)."]}